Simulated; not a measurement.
{"formula": "Ba4PSe2Br", "space_group": "P2/m", "property": "Bader charges", "method": {"name": "r²SCAN+rVV10, with Bader's analysis of the density", "program": "our DFT code", "known_error": "In our tests on over 100 crystals, our DFT code's and VASP's mean charges of an element differed by 0.01 e in the median, and by about 0.3 e at most, in perchlorates, where our DFT code's match a calculation with all the electrons."}, "notes": ["A Bader charge is not an oxidation state: in a salt it's usually smaller, and in an alloy it also counts how the atoms share the space.", "Our own script averages the atoms' charges, and gives any maximum of the density on a bond between two like atoms of a non-metal or metalloid to those atoms."], "caution": "The crystal's structure or ground state is in some doubt; see the notes after the results.", "values": {"mean_charges_e": {"Ba": 1.41, "P": -1.91, "Se": -1.44, "Br": -0.83}, "mean_basin_volumes_Å3": {"Ba": 29.0, "P": 45.2, "Se": 43.9, "Br": 40.3}}, "structure": {"cell": {"a": 8.063, "b": 4.685, "c": 8.098, "beta": 108.9}, "sites": [["Ba", "2m", 0.2561, 0, 0.7699], ["Ba", "2n", 0.2448, 0.5, 0.2362], ["P", "1a", 0, 0, 0], ["Se", "1e", 0.5, 0.5, 0], ["Se", "1g", 0.5, 0, 0.5], ["Br", "1f", 0, 0.5, 0.5]], "relaxed_in": "r²SCAN+rVV10", "starting_structure": "a calculated one from the Alexandria database"}, "ground_state": {"method": "r²SCAN+rVV10", "program": "our DFT code", "energy_above_hull_meV_per_atom": 35, "magnetic_order": "none"}, "notes_on_the_results": {"notes": ["The remaining notes are on the crystal's structure and ground state.", "At its size, the gap in r²SCAN+rVV10 is typically 20 to 40% too narrow, by our tests, and can be under half the real one."]}, "run_times": {"this_property": ["Our DFT code, r²SCAN+rVV10 single point with Bader charges (8 atoms, 128 k-points): 48 s on 4 vCPUs (Intel Xeon)."]}}